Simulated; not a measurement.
{"material": "amorphous Be₂Nb₂O₇ on 4H-SiC", "family": "amorphous insulators on GaN and silicon carbide", "design": {"channel": "4H-SiC", "host": "Nb", "guest": "Be", "share": 0.5, "nitrogen": 0}, "what": "one periodic stack of amorphous Be₂Nb₂O₇ and 4H-SiC(0001), with two interfaces", "formula": "Be20Nb20C120H24O82Si120", "method": "Quenched from the melt with the learned potential PET-MAD, and partly relaxed in r²SCAN with the channel's inner planes held. The barriers use this stack's line-up, HSE06 edges for the channel, and dielectric-dependent PBE0 edges for the vibrating glass. The channel is two mirrored halves, whose backs are capped with hydrogen and face each other across a gap.", "check_against_measurements": {"summary": "Barriers for holes were compared with 18 photoemission values from three groups, mostly of simple oxides on GaN. A change of insulator within one group's values was 0.63 eV off, against 1.03 eV for predicting no change, but among the metal oxides alone it was hardly better than predicting no change. Barriers for electrons failed the same check (1.6 eV off, no better than no change), and oxynitrides, the interface's own dipole and the other properties are unchecked.", "properties": {"barrier for holes": {"bar": "missed, with an error in a change of 0.63 eV, where 0.5 was allowed and predicting no change gives 1.03", "least_change_taken_as_resolved": "0.65 eV"}}, "failed": {"barrier for electrons": "an error in a change of 1.63 eV, against a bar of 0.50 and 1.60 for predicting no change"}}, "known_limit": "Against 12 measured cases on GaN and SiC, ten of this method's conduction edges were within about 0.8 eV, as often high as low. MgO's was about 3 eV too low, and that of an oxide of Al and Ti 1.5 eV too high. So a change in the barrier for electrons between insulators was no better than predicting none.", "caveats": ["By our own rule, a cell is partly crystallised if its cations' strongest Bragg peak is over half a perfect crystal's. Glassy ones have 0.15 to 0.4 of it, and some lie between.", "The hybrid's gaps of these glasses can miss those of real films by about 2 eV either way. Silica's is 9.9 eV against a measured 8.9 (Afanas'ev and Stesmans, 2000), and MgO's barriers on GaN are 2.3 eV for holes and 0.1 for electrons, against a measured 1.2 and 2.8 (Supardan and colleagues, 2019)."], "quench_ps": 14.1, "partly_crystallised": false, "strongest_bragg_peak_of_the_cations": 0.211, "barriers_ev": {"electrons": -0.4, "holes": 2.822}, "r2scan_gap_at_one_k_point_ev": 1.782, "largest_force_left_ev_angstrom": 0.07, "structure_from_learned_potential": {"lattice_angstrom": [[9.228, 5.328, 0.0], [-9.228, 5.328, 0.0], [0.0, 0.0, 47.096]], "sites_fractional": [["Si", 0.9996, 0.4987, 0.582], ["Si", 0.1683, 0.8399, 0.5831], ["Si", 0.9935, 0.9987, 0.5833], ["Si", 0.1676, 0.3399, 0.5822], ["Si", 0.3396, 0.6764, 0.5831], ["Si", 0.3337, 0.1739, 0.5832], ["Si", 0.5021, 0.5046, 0.581], ["Si", 0.6664, 0.839, 0.5819], ["Si", 0.5024, 0.0048, 0.5803], ["Si", 0.6704, 0.336, 0.5813], ["Si", 0.8349, 0.6642, 0.5812], ["Si", 0.8304, 0.1678, 0.5817], ["C", 0.1671, 0.6699, 0.5704], ["C", 0.3338, 0.0057, 0.5694], ["C", 0.1646, 0.1684, 0.5701], ["C", 0.3352, 0.5055, 0.5688], ["C", 0.5022, 0.8382, 0.5673], ["C", 0.5018, 0.3362, 0.5688], ["C", 0.6697, 0.6716, 0.5691], ["C", 0.8323, 0.0027, 0.5683], ["C", 0.6671, 0.1701, 0.5672], ["C", 0.8355, 0.5002, 0.5675], ["C", 0.0004, 0.835, 0.5692], ["C", 0.9996, 0.334, 0.5683], ["Si", 0.1667, 0.6673, 0.5293], ["Si", 0.3331, 0.0011, 0.5288], ["Si", 0.166, 0.1667, 0.5293], ["Si", 0.3335, 0.5012, 0.5287], ["Si", 0.5005, 0.834, 0.5281], ["Si", 0.5, 0.3333, 0.5286], ["Si", 0.6672, 0.6678, 0.5286], ["Si", 0.8331, 0.0005, 0.5285], ["Si", 0.6669, 0.1672, 0.5279], ["Si", 0.8338, 0.4997, 0.528], ["Si", 0.0002, 0.8337, 0.5289], ["Si", 0.9998, 0.3332, 0.5285], ["C", 0.1667, 0.5, 0.5152], ["C", 0.3333, 0.8333, 0.5152], ["C", 0.1667, 1.0, 0.5152], ["C", 0.3333, 0.3333, 0.5152], ["C", 0.5, 0.6667, 0.5152], ["C", 0.5, 0.1667, 0.5152], ["C", 0.6667, 0.5, 0.5152], ["C", 0.8333, 0.8333, 0.5152], ["C", 0.6667, 1.0, 0.5152], ["C", 0.8333, 0.3333, 0.5152], ["C", 0.0, 0.6667, 0.5152], ["C", 0.0, 0.1667, 0.5152], ["Si", 0.1667, 0.5, 0.475], ["Si", 0.3333, 0.8333, 0.475], ["Si", 0.1667, 1.0, 0.475], ["Si", 0.3333, 0.3333, 0.475], ["Si", 0.5, 0.6667, 0.475], ["Si", 0.5, 0.1667, 0.475], ["Si", 0.6667, 0.5, 0.475], ["Si", 0.8333, 0.8333, 0.475], ["Si", 0.6667, 1.0, 0.475], ["Si", 0.8333, 0.3333, 0.475], ["Si", 0.0, 0.6667, 0.475], ["Si", 0.0, 0.1667, 0.475], ["C", 0.1667, 0.6667, 0.4616], ["C", 0.3333, 0.0, 0.4616], ["C", 0.1667, 0.1667, 0.4616], ["C", 0.3333, 0.5, 0.4616], ["C", 0.5, 0.8333, 0.4616], ["C", 0.5, 0.3333, 0.4616], ["C", 0.6667, 0.6667, 0.4616], ["C", 0.8333, 0.0, 0.4616], ["C", 0.6667, 0.1667, 0.4616], ["C", 0.8333, 0.5, 0.4616], ["C", 0.0, 0.8333, 0.4616], ["C", 0.0, 0.3333, 0.4616], ["Si", 0.1667, 0.6667, 0.4215], ["Si", 0.3333, 0.0, 0.4215], ["Si", 0.1667, 0.1667, 0.4215], ["Si", 0.3333, 0.5, 0.4215], ["Si", 0.5, 0.8333, 0.4215], ["Si", 0.5, 0.3333, 0.4215], ["Si", 0.6667, 0.6667, 0.4215], ["Si", 0.8333, 0.0, 0.4215], ["Si", 0.6667, 0.1667, 0.4215], ["Si", 0.8333, 0.5, 0.4215], ["Si", 0.0, 0.8333, 0.4215], ["Si", 0.0, 0.3333, 0.4215], ["C", 1.0, 0.5, 0.4082], ["C", 0.1667, 0.8333, 0.4082], ["C", 0.0, 0.0, 0.4082], ["C", 0.1667, 0.3333, 0.4082], ["C", 0.3333, 0.6667, 0.4082], ["C", 0.3333, 0.1667, 0.4082], ["C", 0.5, 0.5, 0.4082], ["C", 0.6667, 0.8333, 0.4082], ["C", 0.5, 1.0, 0.4082], ["C", 0.6667, 0.3333, 0.4082], ["C", 0.8333, 0.6667, 0.4082], ["C", 0.8333, 0.1667, 0.4082], ["Si", 1.0, 0.5, 0.368], ["Si", 0.1667, 0.8333, 0.368], ["Si", 0.0, 0.0, 0.368], ["Si", 0.1667, 0.3333, 0.368], ["Si", 0.3333, 0.6667, 0.368], ["Si", 0.3333, 0.1667, 0.368], ["Si", 0.5, 0.5, 0.368], ["Si", 0.6667, 0.8333, 0.368], ["Si", 0.5, 1.0, 0.368], ["Si", 0.6667, 0.3333, 0.368], ["Si", 0.8333, 0.6667, 0.368], ["Si", 0.8333, 0.1667, 0.368], ["C", 0.1667, 0.6667, 0.3546], ["C", 0.3333, 0.0, 0.3546], ["C", 0.1667, 0.1667, 0.3546], ["C", 0.3333, 0.5, 0.3546], ["C", 0.5, 0.8333, 0.3546], ["C", 0.5, 0.3333, 0.3546], ["C", 0.6667, 0.6667, 0.3546], ["C", 0.8333, 0.0, 0.3546], ["C", 0.6667, 0.1667, 0.3546], ["C", 0.8333, 0.5, 0.3546], ["C", 0.0, 0.8333, 0.3546], ["C", 0.0, 0.3333, 0.3546], ["H", 0.1667, 0.6667, 0.3319], ["H", 0.3333, 0.0, 0.3319], ["H", 0.1667, 0.1667, 0.3319], ["H", 0.3333, 0.5, 0.3319], ["H", 0.5, 0.8333, 0.3319], ["H", 0.5, 0.3333, 0.3319], ["H", 0.6667, 0.6667, 0.3319], ["H", 0.8333, 0.0, 0.3319], ["H", 0.6667, 0.1667, 0.3319], ["H", 0.8333, 0.5, 0.3319], ["H", 0.0, 0.8333, 0.3319], ["H", 0.0, 0.3333, 0.3319], ["Si", 0.9975, 0.5046, 0.001], ["Si", 0.1661, 0.8337, 0.9998], ["Si", 0.998, 0.0003, 0.0002], ["Si", 0.1659, 0.3383, 0.9999], ["Si", 0.3328, 0.6702, 0.9999], ["Si", 0.3281, 0.1677, 0.0005], ["Si", 0.4948, 0.4968, 0.9999], ["Si", 0.6688, 0.8364, 0.0005], ["Si", 0.4997, 0.0003, 0.9999], ["Si", 0.6634, 0.3325, 0.9986], ["Si", 0.8309, 0.6662, 0.0005], ["Si", 0.8409, 0.1758, 0.9975], ["C", 0.1662, 0.6692, 0.0139], ["C", 0.3323, 0.0016, 0.0129], ["C", 0.1631, 0.1687, 0.0136], ["C", 0.3326, 0.5029, 0.0133], ["C", 0.501, 0.8351, 0.0134], ["C", 0.4971, 0.332, 0.0133], ["C", 0.6637, 0.6656, 0.0129], ["C", 0.8345, 0.0047, 0.0129], ["C", 0.6683, 0.1675, 0.0118], ["C", 0.8288, 0.4996, 0.0136], ["C", 0.9992, 0.8337, 0.0133], ["C", 0.0015, 0.3393, 0.0136], ["Si", 0.1666, 0.667, 0.0536], ["Si", 0.3331, 0.0003, 0.0532], ["Si", 0.1658, 0.1671, 0.0535], ["Si", 0.333, 0.5005, 0.0533], ["Si", 0.5004, 0.8337, 0.0534], ["Si", 0.4996, 0.333, 0.0532], ["Si", 0.6659, 0.6661, 0.0532], ["Si", 0.8337, 0.0015, 0.0531], ["Si", 0.6674, 0.1668, 0.0525], ["Si", 0.8322, 0.4996, 0.0534], ["Si", 0.0001, 0.8334, 0.0534], ["Si", 0.0002, 0.3341, 0.0533], ["C", 0.1667, 0.5, 0.0667], ["C", 0.3333, 0.8333, 0.0667], ["C", 0.1667, 1.0, 0.0667], ["C", 0.3333, 0.3333, 0.0667], ["C", 0.5, 0.6667, 0.0667], ["C", 0.5, 0.1667, 0.0667], ["C", 0.6667, 0.5, 0.0667], ["C", 0.8333, 0.8333, 0.0667], ["C", 0.6667, 1.0, 0.0667], ["C", 0.8333, 0.3333, 0.0667], ["C", 0.0, 0.6667, 0.0667], ["C", 0.0, 0.1667, 0.0667], ["Si", 0.1667, 0.5, 0.1069], ["Si", 0.3333, 0.8333, 0.1069], ["Si", 0.1667, 1.0, 0.1069], ["Si", 0.3333, 0.3333, 0.1069], ["Si", 0.5, 0.6667, 0.1069], ["Si", 0.5, 0.1667, 0.1069], ["Si", 0.6667, 0.5, 0.1069], ["Si", 0.8333, 0.8333, 0.1069], ["Si", 0.6667, 1.0, 0.1069], ["Si", 0.8333, 0.3333, 0.1069], ["Si", 0.0, 0.6667, 0.1069], ["Si", 0.0, 0.1667, 0.1069], ["C", 0.1667, 0.6667, 0.1203], ["C", 0.3333, 0.0, 0.1203], ["C", 0.1667, 0.1667, 0.1203], ["C", 0.3333, 0.5, 0.1203], ["C", 0.5, 0.8333, 0.1203], ["C", 0.5, 0.3333, 0.1203], ["C", 0.6667, 0.6667, 0.1203], ["C", 0.8333, 0.0, 0.1203], ["C", 0.6667, 0.1667, 0.1203], ["C", 0.8333, 0.5, 0.1203], ["C", 0.0, 0.8333, 0.1203], ["C", 0.0, 0.3333, 0.1203], ["Si", 0.1667, 0.6667, 0.1604], ["Si", 0.3333, 0.0, 0.1604], ["Si", 0.1667, 0.1667, 0.1604], ["Si", 0.3333, 0.5, 0.1604], ["Si", 0.5, 0.8333, 0.1604], ["Si", 0.5, 0.3333, 0.1604], ["Si", 0.6667, 0.6667, 0.1604], ["Si", 0.8333, 0.0, 0.1604], ["Si", 0.6667, 0.1667, 0.1604], ["Si", 0.8333, 0.5, 0.1604], ["Si", 0.0, 0.8333, 0.1604], ["Si", 0.0, 0.3333, 0.1604], ["C", 1.0, 0.5, 0.1736], ["C", 0.1667, 0.8333, 0.1736], ["C", 0.0, 0.0, 0.1736], ["C", 0.1667, 0.3333, 0.1736], ["C", 0.3333, 0.6667, 0.1736], ["C", 0.3333, 0.1667, 0.1736], ["C", 0.5, 0.5, 0.1736], ["C", 0.6667, 0.8333, 0.1736], ["C", 0.5, 1.0, 0.1736], ["C", 0.6667, 0.3333, 0.1736], ["C", 0.8333, 0.6667, 0.1736], ["C", 0.8333, 0.1667, 0.1736], ["Si", 1.0, 0.5, 0.2138], ["Si", 0.1667, 0.8333, 0.2138], ["Si", 0.0, 0.0, 0.2138], ["Si", 0.1667, 0.3333, 0.2138], ["Si", 0.3333, 0.6667, 0.2138], ["Si", 0.3333, 0.1667, 0.2138], ["Si", 0.5, 0.5, 0.2138], ["Si", 0.6667, 0.8333, 0.2138], ["Si", 0.5, 1.0, 0.2138], ["Si", 0.6667, 0.3333, 0.2138], ["Si", 0.8333, 0.6667, 0.2138], ["Si", 0.8333, 0.1667, 0.2138], ["C", 0.1667, 0.6667, 0.2272], ["C", 0.3333, 0.0, 0.2272], ["C", 0.1667, 0.1667, 0.2272], ["C", 0.3333, 0.5, 0.2272], ["C", 0.5, 0.8333, 0.2272], ["C", 0.5, 0.3333, 0.2272], ["C", 0.6667, 0.6667, 0.2272], ["C", 0.8333, 0.0, 0.2272], ["C", 0.6667, 0.1667, 0.2272], ["C", 0.8333, 0.5, 0.2272], ["C", 0.0, 0.8333, 0.2272], ["C", 0.0, 0.3333, 0.2272], ["H", 0.1667, 0.6667, 0.25], ["H", 0.3333, 0.0, 0.25], ["H", 0.1667, 0.1667, 0.25], ["H", 0.3333, 0.5, 0.25], ["H", 0.5, 0.8333, 0.25], ["H", 0.5, 0.3333, 0.25], ["H", 0.6667, 0.6667, 0.25], ["H", 0.8333, 0.0, 0.25], ["H", 0.6667, 0.1667, 0.25], ["H", 0.8333, 0.5, 0.25], ["H", 0.0, 0.8333, 0.25], ["H", 0.0, 0.3333, 0.25], ["O", 0.47, 0.7699, 0.8401], ["O", 0.9845, 0.4756, 0.6174], ["Nb", 0.179, 0.0974, 0.8492], ["O", 0.3568, 0.9942, 0.9158], ["O", 0.7684, 0.7599, 0.6555], ["Nb", 0.906, 0.6542, 0.752], ["Be", 0.813, 0.6516, 0.646], ["O", 0.6466, 0.7027, 0.9166], ["O", 0.3966, 0.0376, 0.6729], ["O", 0.6796, 0.1852, 0.7586], ["Nb", 0.8073, 0.8347, 0.9358], ["O", 0.4578, 0.5586, 0.6668], ["O", 0.1139, 0.4931, 0.808], ["O", 0.9252, 0.457, 0.8544], ["Nb", 0.3938, 0.24, 0.7512], ["Nb", 0.1427, 0.2924, 0.749], ["Be", 0.018, 0.3165, 0.949], ["Be", 0.841, 0.4796, 0.63], ["O", 0.8752, 0.205, 0.9639], ["O", 0.3358, 0.1969, 0.6184], ["O", 0.167, 0.3601, 0.6166], ["O", 0.8564, 0.2089, 0.8732], ["O", 0.5578, 0.3467, 0.7714], ["O", 0.3008, 0.1647, 0.9658], ["O", 0.5084, 0.2138, 0.7189], ["O", 0.256, 0.2581, 0.776], ["Be", 0.5999, 0.2743, 0.9361], ["O", 0.9724, 0.161, 0.7695], ["Nb", 0.781, 0.3354, 0.8845], ["O", 0.2252, 0.2883, 0.6677], ["O", 0.5143, 0.0178, 0.8665], ["O", 0.6228, 0.3055, 0.8648], ["Nb", 0.2067, 0.9266, 0.6568], ["O", 0.8367, 0.0191, 0.6619], ["Be", 0.4762, 0.1972, 0.6865], ["O", 0.6619, 0.8528, 0.6172], ["O", 0.848, 0.9963, 0.9128], ["O", 0.6561, 0.3311, 0.9647], ["O", 0.0007, 0.8467, 0.7713], ["O", 0.3095, 0.3135, 0.7254], ["O", 0.5155, 0.8615, 0.6616], ["Be", 0.6974, 0.3385, 0.7688], ["O", 0.6257, 0.7822, 0.7099], ["Nb", 0.3388, 0.8419, 0.9394], ["Be", 0.1468, 0.0844, 0.9498], ["Be", 0.1278, 0.5582, 0.7776], ["O", 0.7464, 0.6797, 0.748], ["O", 0.9803, 0.2877, 0.6593], ["O", 0.1656, 0.3435, 0.9648], ["O", 0.9516, 0.7936, 0.921], ["Nb", 0.9655, 0.6366, 0.9371], ["O", 0.2726, 0.9831, 0.8623], ["O", 0.8351, 0.6293, 0.6149], ["Nb", 0.205, 0.5451, 0.8984], ["Nb", 0.5949, 0.7432, 0.6708], ["O", 0.6445, 0.2022, 0.912], ["O", 0.2879, 0.8522, 0.8127], ["O", 0.3336, 0.689, 0.9658], ["Be", 0.6436, 0.9319, 0.7218], ["O", 0.8113, 0.1684, 0.616], ["O", 0.0548, 0.3996, 0.919], ["O", 0.4069, 0.7487, 0.9119], ["O", 0.8434, 0.4954, 0.9111], ["Be", 0.6541, 0.1694, 0.6277], ["Nb", 0.0126, 0.366, 0.836], ["Be", 0.8173, 0.1557, 0.6511], ["Nb", 0.3514, 0.8419, 0.8497], ["O", 0.098, 0.0051, 0.671], ["O", 0.3477, 0.2382, 0.8667], ["O", 0.3674, 0.7133, 0.6164], ["O", 0.8364, 0.6738, 0.9654], ["O", 0.1775, 0.8662, 0.618], ["O", 0.3141, 0.0338, 0.7587], ["O", 0.1477, 0.6831, 0.921], ["Nb", 0.8892, 0.0451, 0.8736], ["O", 0.4797, 0.9824, 0.9651], ["O", 0.6894, 0.3319, 0.6163], ["O", 0.1685, 0.4372, 0.8658], ["O", 0.852, 0.5481, 0.6609], ["O", 0.1735, 0.0231, 0.8128], ["O", 0.1235, 0.7535, 0.6735], ["Be", 0.5943, 0.1389, 0.7288], ["O", 0.1684, 0.8276, 0.9645], ["O", 0.6888, 0.8414, 0.9661], ["O", 0.8406, 0.4767, 0.7694], ["O", 0.9885, 0.519, 0.9665], ["Be", 0.6262, 0.8654, 0.8317], ["O", 0.1563, 0.467, 0.7545], ["Nb", 0.7792, 0.099, 0.7805], ["O", 0.5041, 0.4994, 0.6156], ["Be", 0.4897, 0.6636, 0.9155], ["O", 0.0007, 0.9929, 0.965], ["O", 0.7447, 0.9038, 0.8542], ["O", 0.1786, 0.1805, 0.9232], ["Be", 0.7096, 0.793, 0.7403], ["O", 0.5027, 0.3232, 0.667], ["O", 0.3585, 0.4998, 0.9126], ["Be", 0.0457, 0.3773, 0.6315], ["Nb", 0.3912, 0.3631, 0.6447], ["O", 0.4712, 0.4726, 0.9654], ["O", 0.0227, 0.1838, 0.7143], ["O", 0.6726, 0.9461, 0.8035], ["Be", 0.5509, 0.0191, 0.6761], ["O", 0.851, 0.237, 0.8105], ["O", 0.5877, 0.022, 0.7095], ["O", 0.9636, 0.978, 0.617], ["O", 0.5196, 0.0125, 0.6151], ["Be", 0.5019, 0.8575, 0.6272], ["Nb", 0.4452, 0.133, 0.8843], ["Be", 0.8226, 0.9145, 0.6351], ["O", 0.0277, 0.9788, 0.8736], ["Be", 0.9677, 0.6294, 0.6835], ["O", 0.2116, 0.6914, 0.87], ["Nb", 0.1853, 0.8958, 0.7844], ["Nb", 0.0334, 0.1525, 0.6766], ["O", 0.7239, 0.941, 0.7491], ["Nb", 0.3467, 0.3409, 0.9356], ["O", 0.6737, 0.152, 0.6598], ["O", 0.0462, 0.1809, 0.8433], ["O", 0.4786, 0.2943, 0.9192], ["O", 0.1191, 0.6969, 0.7697], ["O", 0.9458, 0.6365, 0.7153]]}, "structure_after_r2scan": {"lattice_angstrom": [[9.228, 5.328, 0.0], [-9.228, 5.328, 0.0], [0.0, 0.0, 47.096]], "sites_fractional": [["Si", 0.0002, 0.4966, 0.5818], ["Si", 0.1684, 0.8374, 0.5828], ["Si", 0.9943, 0.9968, 0.5829], ["Si", 0.1674, 0.3372, 0.582], ["Si", 0.3395, 0.6735, 0.583], ["Si", 0.3332, 0.1705, 0.5827], ["Si", 0.5016, 0.5011, 0.581], ["Si", 0.6672, 0.8359, 0.5818], ["Si", 0.5025, 0.0021, 0.5803], ["Si", 0.67, 0.333, 0.5812], ["Si", 0.8352, 0.6614, 0.5811], ["Si", 0.8309, 0.1654, 0.5815], ["C", 0.1674, 0.6679, 0.5704], ["C", 0.3342, 0.0032, 0.5694], ["C", 0.1649, 0.1664, 0.57], ["C", 0.3353, 0.5032, 0.5689], ["C", 0.5026, 0.8359, 0.5675], ["C", 0.5017, 0.3336, 0.5688], ["C", 0.6695, 0.6685, 0.5693], ["C", 0.8326, 0.0005, 0.5683], ["C", 0.667, 0.1676, 0.5674], ["C", 0.8353, 0.4976, 0.5675], ["C", 0.0005, 0.8328, 0.5692], ["C", 0.9997, 0.3319, 0.5682], ["Si", 0.1666, 0.6668, 0.5292], ["Si", 0.3333, 0.0007, 0.5287], ["Si", 0.166, 0.1664, 0.5291], ["Si", 0.3336, 0.5008, 0.5287], ["Si", 0.5008, 0.8337, 0.5281], ["Si", 0.5001, 0.3328, 0.5285], ["Si", 0.6672, 0.6673, 0.5286], ["Si", 0.833, 0.0002, 0.5285], ["Si", 0.6669, 0.1668, 0.5279], ["Si", 0.8338, 0.4991, 0.528], ["Si", 0.0002, 0.8332, 0.5288], ["Si", 0.9996, 0.3327, 0.5284], ["C", 0.1667, 0.5, 0.5152], ["C", 0.3333, 0.8333, 0.5152], ["C", 0.1667, 1.0, 0.5152], ["C", 0.3333, 0.3333, 0.5152], ["C", 0.5, 0.6667, 0.5152], ["C", 0.5, 0.1667, 0.5152], ["C", 0.6667, 0.5, 0.5152], ["C", 0.8333, 0.8333, 0.5152], ["C", 0.6667, 1.0, 0.5152], ["C", 0.8333, 0.3333, 0.5152], ["C", 0.0, 0.6667, 0.5152], ["C", 0.0, 0.1667, 0.5152], ["Si", 0.1667, 0.5, 0.475], ["Si", 0.3333, 0.8333, 0.475], ["Si", 0.1667, 1.0, 0.475], ["Si", 0.3333, 0.3333, 0.475], ["Si", 0.5, 0.6667, 0.475], ["Si", 0.5, 0.1667, 0.475], ["Si", 0.6667, 0.5, 0.475], ["Si", 0.8333, 0.8333, 0.475], ["Si", 0.6667, 1.0, 0.475], ["Si", 0.8333, 0.3333, 0.475], ["Si", 0.0, 0.6667, 0.475], ["Si", 0.0, 0.1667, 0.475], ["C", 0.1667, 0.6667, 0.4616], ["C", 0.3333, 0.0, 0.4616], ["C", 0.1667, 0.1667, 0.4616], ["C", 0.3333, 0.5, 0.4616], ["C", 0.5, 0.8333, 0.4616], ["C", 0.5, 0.3333, 0.4616], ["C", 0.6667, 0.6667, 0.4616], ["C", 0.8333, 0.0, 0.4616], ["C", 0.6667, 0.1667, 0.4616], ["C", 0.8333, 0.5, 0.4616], ["C", 0.0, 0.8333, 0.4616], ["C", 0.0, 0.3333, 0.4616], ["Si", 0.1667, 0.6667, 0.4215], ["Si", 0.3333, 0.0, 0.4215], ["Si", 0.1667, 0.1667, 0.4215], ["Si", 0.3333, 0.5, 0.4215], ["Si", 0.5, 0.8333, 0.4215], ["Si", 0.5, 0.3333, 0.4215], ["Si", 0.6667, 0.6667, 0.4215], ["Si", 0.8333, 0.0, 0.4215], ["Si", 0.6667, 0.1667, 0.4215], ["Si", 0.8333, 0.5, 0.4215], ["Si", 0.0, 0.8333, 0.4215], ["Si", 0.0, 0.3333, 0.4215], ["C", 1.0, 0.5, 0.4082], ["C", 0.1667, 0.8333, 0.4082], ["C", 0.0, 0.0, 0.4082], ["C", 0.1667, 0.3333, 0.4082], ["C", 0.3333, 0.6667, 0.4082], ["C", 0.3333, 0.1667, 0.4082], ["C", 0.5, 0.5, 0.4082], ["C", 0.6667, 0.8333, 0.4082], ["C", 0.5, 1.0, 0.4082], ["C", 0.6667, 0.3333, 0.4082], ["C", 0.8333, 0.6667, 0.4082], ["C", 0.8333, 0.1667, 0.4082], ["Si", 1.0, 0.5, 0.368], ["Si", 0.1667, 0.8333, 0.368], ["Si", 0.0, 0.0, 0.368], ["Si", 0.1667, 0.3333, 0.368], ["Si", 0.3333, 0.6667, 0.368], ["Si", 0.3333, 0.1667, 0.368], ["Si", 0.5, 0.5, 0.368], ["Si", 0.6667, 0.8333, 0.368], ["Si", 0.5, 1.0, 0.368], ["Si", 0.6667, 0.3333, 0.368], ["Si", 0.8333, 0.6667, 0.368], ["Si", 0.8333, 0.1667, 0.368], ["C", 0.1667, 0.6667, 0.3546], ["C", 0.3333, 0.0, 0.3546], ["C", 0.1667, 0.1667, 0.3546], ["C", 0.3333, 0.5, 0.3546], ["C", 0.5, 0.8333, 0.3546], ["C", 0.5, 0.3333, 0.3546], ["C", 0.6667, 0.6667, 0.3546], ["C", 0.8333, 0.0, 0.3546], ["C", 0.6667, 0.1667, 0.3546], ["C", 0.8333, 0.5, 0.3546], ["C", 0.0, 0.8333, 0.3546], ["C", 0.0, 0.3333, 0.3546], ["H", 0.1667, 0.6667, 0.3319], ["H", 0.3333, 0.0, 0.3319], ["H", 0.1667, 0.1667, 0.3319], ["H", 0.3333, 0.5, 0.3319], ["H", 0.5, 0.8333, 0.3319], ["H", 0.5, 0.3333, 0.3319], ["H", 0.6667, 0.6667, 0.3319], ["H", 0.8333, 0.0, 0.3319], ["H", 0.6667, 0.1667, 0.3319], ["H", 0.8333, 0.5, 0.3319], ["H", 0.0, 0.8333, 0.3319], ["H", 0.0, 0.3333, 0.3319], ["Si", 0.9968, 0.5012, 0.0014], ["Si", 0.1657, 0.8304, 1.0], ["Si", 0.9978, 0.9974, 0.0003], ["Si", 0.1652, 0.3347, 0.9999], ["Si", 0.3328, 0.6668, 0.0004], ["Si", 0.3279, 0.1649, 0.0008], ["Si", 0.4945, 0.4937, 0.0], ["Si", 0.6688, 0.8339, 0.0008], ["Si", 0.4992, 0.9975, 0.0001], ["Si", 0.6629, 0.3293, 0.9987], ["Si", 0.8303, 0.6633, 0.0007], ["Si", 0.8398, 0.1718, 0.9978], ["C", 0.166, 0.6663, 0.0138], ["C", 0.3318, 0.999, 0.0128], ["C", 0.1628, 0.166, 0.0136], ["C", 0.3322, 0.4999, 0.0131], ["C", 0.501, 0.8326, 0.0134], ["C", 0.4972, 0.3295, 0.0133], ["C", 0.6632, 0.6629, 0.0128], ["C", 0.8343, 0.002, 0.013], ["C", 0.6676, 0.1647, 0.0118], ["C", 0.8282, 0.4969, 0.0135], ["C", 0.9989, 0.8309, 0.0131], ["C", 0.0009, 0.3364, 0.0136], ["Si", 0.1665, 0.6665, 0.0536], ["Si", 0.333, 0.9998, 0.0533], ["Si", 0.1656, 0.1666, 0.0535], ["Si", 0.3329, 0.4999, 0.0533], ["Si", 0.5005, 0.8333, 0.0535], ["Si", 0.4996, 0.3325, 0.0533], ["Si", 0.6657, 0.6654, 0.0533], ["Si", 0.8337, 0.0011, 0.0532], ["Si", 0.6672, 0.1662, 0.0526], ["Si", 0.8319, 0.4991, 0.0535], ["Si", 0.0001, 0.8328, 0.0534], ["Si", 0.0002, 0.3338, 0.0534], ["C", 0.1667, 0.5, 0.0667], ["C", 0.3333, 0.8333, 0.0667], ["C", 0.1667, 1.0, 0.0667], ["C", 0.3333, 0.3333, 0.0667], ["C", 0.5, 0.6667, 0.0667], ["C", 0.5, 0.1667, 0.0667], ["C", 0.6667, 0.5, 0.0667], ["C", 0.8333, 0.8333, 0.0667], ["C", 0.6667, 1.0, 0.0667], ["C", 0.8333, 0.3333, 0.0667], ["C", 0.0, 0.6667, 0.0667], ["C", 0.0, 0.1667, 0.0667], ["Si", 0.1667, 0.5, 0.1069], ["Si", 0.3333, 0.8333, 0.1069], ["Si", 0.1667, 1.0, 0.1069], ["Si", 0.3333, 0.3333, 0.1069], ["Si", 0.5, 0.6667, 0.1069], ["Si", 0.5, 0.1667, 0.1069], ["Si", 0.6667, 0.5, 0.1069], ["Si", 0.8333, 0.8333, 0.1069], ["Si", 0.6667, 1.0, 0.1069], ["Si", 0.8333, 0.3333, 0.1069], ["Si", 0.0, 0.6667, 0.1069], ["Si", 0.0, 0.1667, 0.1069], ["C", 0.1667, 0.6667, 0.1203], ["C", 0.3333, 0.0, 0.1203], ["C", 0.1667, 0.1667, 0.1203], ["C", 0.3333, 0.5, 0.1203], ["C", 0.5, 0.8333, 0.1203], ["C", 0.5, 0.3333, 0.1203], ["C", 0.6667, 0.6667, 0.1203], ["C", 0.8333, 0.0, 0.1203], ["C", 0.6667, 0.1667, 0.1203], ["C", 0.8333, 0.5, 0.1203], ["C", 0.0, 0.8333, 0.1203], ["C", 0.0, 0.3333, 0.1203], ["Si", 0.1667, 0.6667, 0.1604], ["Si", 0.3333, 0.0, 0.1604], ["Si", 0.1667, 0.1667, 0.1604], ["Si", 0.3333, 0.5, 0.1604], ["Si", 0.5, 0.8333, 0.1604], ["Si", 0.5, 0.3333, 0.1604], ["Si", 0.6667, 0.6667, 0.1604], ["Si", 0.8333, 0.0, 0.1604], ["Si", 0.6667, 0.1667, 0.1604], ["Si", 0.8333, 0.5, 0.1604], ["Si", 0.0, 0.8333, 0.1604], ["Si", 0.0, 0.3333, 0.1604], ["C", 1.0, 0.5, 0.1736], ["C", 0.1667, 0.8333, 0.1736], ["C", 0.0, 0.0, 0.1736], ["C", 0.1667, 0.3333, 0.1736], ["C", 0.3333, 0.6667, 0.1736], ["C", 0.3333, 0.1667, 0.1736], ["C", 0.5, 0.5, 0.1736], ["C", 0.6667, 0.8333, 0.1736], ["C", 0.5, 1.0, 0.1736], ["C", 0.6667, 0.3333, 0.1736], ["C", 0.8333, 0.6667, 0.1736], ["C", 0.8333, 0.1667, 0.1736], ["Si", 1.0, 0.5, 0.2138], ["Si", 0.1667, 0.8333, 0.2138], ["Si", 0.0, 0.0, 0.2138], ["Si", 0.1667, 0.3333, 0.2138], ["Si", 0.3333, 0.6667, 0.2138], ["Si", 0.3333, 0.1667, 0.2138], ["Si", 0.5, 0.5, 0.2138], ["Si", 0.6667, 0.8333, 0.2138], ["Si", 0.5, 1.0, 0.2138], ["Si", 0.6667, 0.3333, 0.2138], ["Si", 0.8333, 0.6667, 0.2138], ["Si", 0.8333, 0.1667, 0.2138], ["C", 0.1667, 0.6667, 0.2272], ["C", 0.3333, 0.0, 0.2272], ["C", 0.1667, 0.1667, 0.2272], ["C", 0.3333, 0.5, 0.2272], ["C", 0.5, 0.8333, 0.2272], ["C", 0.5, 0.3333, 0.2272], ["C", 0.6667, 0.6667, 0.2272], ["C", 0.8333, 0.0, 0.2272], ["C", 0.6667, 0.1667, 0.2272], ["C", 0.8333, 0.5, 0.2272], ["C", 0.0, 0.8333, 0.2272], ["C", 0.0, 0.3333, 0.2272], ["H", 0.1667, 0.6667, 0.25], ["H", 0.3333, 0.0, 0.25], ["H", 0.1667, 0.1667, 0.25], ["H", 0.3333, 0.5, 0.25], ["H", 0.5, 0.8333, 0.25], ["H", 0.5, 0.3333, 0.25], ["H", 0.6667, 0.6667, 0.25], ["H", 0.8333, 0.0, 0.25], ["H", 0.6667, 0.1667, 0.25], ["H", 0.8333, 0.5, 0.25], ["H", 0.0, 0.8333, 0.25], ["H", 0.0, 0.3333, 0.25], ["O", 0.4755, 0.752, 0.8422], ["O", 0.9845, 0.4718, 0.6173], ["Nb", 0.1823, 0.0785, 0.8485], ["O", 0.3598, 0.9864, 0.9156], ["O", 0.777, 0.7586, 0.6551], ["Nb", 0.908, 0.6294, 0.752], ["Be", 0.8189, 0.6485, 0.6458], ["O", 0.6459, 0.6952, 0.9171], ["O", 0.399, 0.0263, 0.6734], ["O", 0.6797, 0.1609, 0.7595], ["Nb", 0.8069, 0.8233, 0.937], ["O", 0.4671, 0.5534, 0.6665], ["O", 0.1167, 0.4704, 0.8085], ["O", 0.9251, 0.4384, 0.8542], ["Nb", 0.3941, 0.2116, 0.7517], ["Nb", 0.1429, 0.2657, 0.7493], ["Be", 0.0167, 0.3041, 0.9493], ["Be", 0.8405, 0.4742, 0.6296], ["O", 0.8737, 0.1976, 0.9641], ["O", 0.3353, 0.19, 0.6183], ["O", 0.165, 0.3542, 0.6165], ["O", 0.8611, 0.1934, 0.8738], ["O", 0.5552, 0.3187, 0.7729], ["O", 0.3013, 0.1611, 0.9658], ["O", 0.5158, 0.1983, 0.7192], ["O", 0.2568, 0.2298, 0.7763], ["Be", 0.6026, 0.266, 0.9362], ["O", 0.9731, 0.1339, 0.7699], ["Nb", 0.7869, 0.3211, 0.8858], ["O", 0.2275, 0.2913, 0.6675], ["O", 0.5198, 0.0026, 0.8671], ["O", 0.6292, 0.2888, 0.8654], ["Nb", 0.2103, 0.922, 0.6563], ["O", 0.84, 0.0162, 0.6614], ["Be", 0.4823, 0.1861, 0.6865], ["O", 0.6639, 0.8478, 0.6174], ["O", 0.8552, 0.9872, 0.9135], ["O", 0.656, 0.326, 0.9647], ["O", 0.0036, 0.8199, 0.7716], ["O", 0.3039, 0.2779, 0.7254], ["O", 0.518, 0.8546, 0.6614], ["Be", 0.6957, 0.3122, 0.7697], ["O", 0.6375, 0.7719, 0.7089], ["Nb", 0.3378, 0.8332, 0.9404], ["Be", 0.1469, 0.0816, 0.95], ["Be", 0.1316, 0.5323, 0.778], ["O", 0.7522, 0.66, 0.7467], ["O", 0.9816, 0.2848, 0.6593], ["O", 0.164, 0.3357, 0.9648], ["O", 0.9535, 0.7865, 0.9211], ["Nb", 0.9658, 0.6288, 0.9372], ["O", 0.2789, 0.9669, 0.8615], ["O", 0.8365, 0.6248, 0.6148], ["Nb", 0.2034, 0.5325, 0.8991], ["Nb", 0.6012, 0.7382, 0.6696], ["O", 0.6498, 0.1909, 0.9131], ["O", 0.2951, 0.831, 0.8131], ["O", 0.3339, 0.6828, 0.9658], ["Be", 0.6515, 0.9163, 0.7218], ["O", 0.812, 0.1652, 0.6161], ["O", 0.0493, 0.3874, 0.9192], ["O", 0.407, 0.7421, 0.912], ["O", 0.845, 0.4859, 0.9112], ["Be", 0.655, 0.1648, 0.6278], ["Nb", 0.0139, 0.3464, 0.8369], ["Be", 0.8196, 0.1526, 0.6509], ["Nb", 0.3557, 0.8243, 0.8506], ["O", 0.1051, 0.0057, 0.67], ["O", 0.3504, 0.2201, 0.8663], ["O", 0.368, 0.7084, 0.6165], ["O", 0.8347, 0.6686, 0.9653], ["O", 0.1791, 0.8627, 0.6179], ["O", 0.3187, 0.0066, 0.759], ["O", 0.1469, 0.6722, 0.9211], ["Nb", 0.8967, 0.0313, 0.8746], ["O", 0.4784, 0.9762, 0.9652], ["O", 0.6888, 0.3274, 0.6164], ["O", 0.1677, 0.4199, 0.867], ["O", 0.8529, 0.5418, 0.6609], ["O", 0.1721, 0.9949, 0.8128], ["O", 0.1216, 0.7496, 0.6735], ["Be", 0.5993, 0.1209, 0.7292], ["O", 0.1688, 0.8215, 0.9643], ["O", 0.6898, 0.8372, 0.9663], ["O", 0.8381, 0.4518, 0.7696], ["O", 0.9871, 0.5141, 0.9666], ["Be", 0.6316, 0.8462, 0.8333], ["O", 0.1618, 0.4424, 0.7551], ["Nb", 0.7799, 0.074, 0.7812], ["O", 0.5031, 0.4917, 0.6157], ["Be", 0.4885, 0.6561, 0.9159], ["O", 0.0013, 0.9883, 0.965], ["O", 0.7524, 0.8886, 0.8554], ["O", 0.1817, 0.1752, 0.923], ["Be", 0.7123, 0.7723, 0.7392], ["O", 0.4991, 0.31, 0.6675], ["O", 0.359, 0.4924, 0.9131], ["Be", 0.0454, 0.3735, 0.6312], ["Nb", 0.3926, 0.3534, 0.6443], ["O", 0.4721, 0.4672, 0.9654], ["O", 0.0228, 0.1708, 0.7141], ["O", 0.6738, 0.9228, 0.8046], ["Be", 0.5567, 0.0092, 0.6761], ["O", 0.8546, 0.2125, 0.811], ["O", 0.5974, 0.0083, 0.7095], ["O", 0.9669, 0.9778, 0.6168], ["O", 0.5205, 0.008, 0.6153], ["Be", 0.5023, 0.8523, 0.6269], ["Nb", 0.4497, 0.1182, 0.884], ["Be", 0.8267, 0.9132, 0.6344], ["O", 0.035, 0.9637, 0.8739], ["Be", 0.9708, 0.6185, 0.6833], ["O", 0.21, 0.6744, 0.8701], ["Nb", 0.1882, 0.8682, 0.7848], ["Nb", 0.0372, 0.1503, 0.6758], ["O", 0.7235, 0.9172, 0.7498], ["Nb", 0.3523, 0.333, 0.9359], ["O", 0.6751, 0.147, 0.6601], ["O", 0.0523, 0.1651, 0.8437], ["O", 0.4837, 0.2873, 0.9189], ["O", 0.1216, 0.6698, 0.7702], ["O", 0.9538, 0.6123, 0.7156]]}, "definitions": "The barrier for holes is the channel's valence edge less the insulator's, and that for electrons is the insulator's conduction edge less the channel's. By our own rule, the glass's valence edge passes over one filled level for every 20 anions, which in oxides usually puts it 0.2 to 0.7 eV under the highest, and with nitrogen can put it further. Its conduction edge passes over up to as many empty levels that are spread over fewer than ten atoms.", "run_times": ["r²SCAN and HSE06 on the channel's crystal (8 atoms): 8 s on 16 vCPUs (Intel Xeon).", "melt, quench and vibrations of the glass with PET-MAD, 6 runs (110 atoms): 2,568 to 3,094 s each on 4 vCPUs (AMD EPYC).", "r²SCAN relaxation of the glass in the DFT code, 6 runs (110 atoms): 156 to 408 s each on 16 vCPUs (AMD EPYC, Intel Xeon).", "levels of the glass in the DFT code, once with HSE06 and twice with dielectric-dependent PBE0, 6 runs (110 atoms): 236 to 438 s each on 16 vCPUs (AMD EPYC, Intel Xeon).", "melt and quench of the insulator on the channel with PET-MAD, 10 runs (290 atoms): 595 to 2,209 s each on 16 vCPUs (AMD EPYC, Intel Xeon).", "r²SCAN relaxation of the stack in the DFT code, 10 runs (386 atoms): 203 to 293 s each on 16 vCPUs (Intel Xeon)."]}